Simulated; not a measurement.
{"formula": "Sc2Se2S", "space_group": "C2/m", "property": "elastic stiffness", "method": {"name": "r²SCAN, from the stresses under strains of about 1% with the atoms relaxed, at 0 K", "program": "dft", "known_error": "In our tests of r²SCAN on semiconductors and insulators without moments, the bulk modulus was typically 6% from the measured one (167 crystals), and the shear modulus 4%, mostly too high (57)."}, "notes": ["The constants are the independent ones, in Voigt's notation, with x along a and y in the plane of a and b.", "The first three moduli are a polycrystal's, as Hill's means of Reuss's and Voigt's bounds, and they give the sound speeds and the Debye temperature. The hydrostatic bulk modulus is a single crystal's, in the limit of zero pressure. The minimum conductivity is Cahill's estimate of what vibrations alone would carry in the same solid fully disordered, at high temperature, and isn't the crystal's.", "An elastically stable crystal can still have unstable vibrations.", "The remaining notes are on the crystal's structure and ground state.", "The gap in r²SCAN is typically 20 to 30% too narrow, by our tests."], "values": {"bulk_modulus_GPa": 54.2, "shear_modulus_GPa": 33.1, "young_modulus_GPa": 82.5, "poisson_ratio": 0.25, "elastically_stable": true, "elastic_constants_GPa": {"C11": 97.0, "C12": 26.5, "C13": 30.2, "C22": 147, "C23": 33.1, "C33": 89.9, "C44": 24.6, "C55": 33.3, "C66": 33.8, "C15": 9.8, "C25": 1.0, "C35": 16.4, "C46": 0.2}, "density_g_per_cm3": 3.92, "hydrostatic_bulk_modulus_GPa": 51.4, "bulk_modulus_bounds_GPa": [51.4, 57.1], "shear_modulus_bounds_GPa": [31.6, 34.6], "universal_anisotropy_index": 0.59, "bulk_over_shear_modulus": 1.64, "young_moduli_along_x_y_z_GPa": [84.3, 131, 70.3], "linear_compressibilities_along_x_y_z_per_TPa": [7.33, 3.61, 8.51], "longitudinal_sound_speed_km_per_s": 5.01, "transverse_sound_speed_km_per_s": 2.91, "mean_sound_speed_km_per_s": 3.23, "debye_temperature_K": 334, "minimum_lattice_thermal_conductivity_W_per_m_K": 0.73}, "structure": {"cell": {"a": 12.146, "b": 5.434, "c": 7.76, "beta": 112.04}, "sites": [["Sc", "4i", 0.0078, 0, 0.279], ["Sc", "4i", 0.3284, 0, 0.9026], ["Se", "4i", 0.1663, 0, 0.0789], ["Se", "4i", 0.4914, 0, 0.756], ["S", "4i", 0.154, 0, 0.602]], "relaxed_in": "r²SCAN", "starting_structure": "a calculated one from the Alexandria database"}, "ground_state": {"method": "r²SCAN", "program": "dft", "energy_above_hull_meV_per_atom": 68, "magnetic_order": "none"}, "notes_on_the_results": {"notes": ["The remaining notes are on the crystal's structure and ground state.", "Another structure of this formula, one from Alexandria in space group Immm, lies 33 meV per atom below the crystal."]}, "run_times": {"this_property": ["r²SCAN relaxation in a fixed cell for the elastic constants, 9 runs (10 atoms, 72 k-points): from 9 s (3 steps) to 18 s (5 steps) on 16 vCPUs (AMD EPYC), summing to 2.1 min."]}}